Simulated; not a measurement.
{"material": "amorphous Si₄₄Ge₁₆Se₂₆Te₁₄", "family": "selector and phase-change alloys", "design": {"base": "Si", "second": "Ge", "second_percent": 16, "third": "Se", "third_percent": 26, "fourth": "Te", "fourth_percent": 14}, "nominal_atomic_percent": {"Ge": 16.0, "Se": 26.0, "Si": 44.0, "Te": 14.0}, "method": "One cell of this glass, which learned potentials quenched from the melt and DFT then relaxed. One cell's values scatter about the glass's. The melts were cooled under a load, which was chosen to bring six trial glasses near their measured densities. So fast a quench leaves more disorder than a real glass has, and the composition may really crystallise or unmix. VASP then calculated the cells in r²SCAN+rVV10 at one k-point, without spin. A cell counts as relaxed if no force is over 0.15 eV/Å. A learned potential proposes how the ions follow a strain or a field, and directions in which it slides are pinned. That can leave one cell's modulus a fifth too high. The moduli are Voigt's averages, an upper bound. Neighbours are counted within 0.4 Å of the sum of their covalent radii but not across four-membered rings, and their means are over the atoms. The mean bond length averages each kind of bond's median. The formation energy is from the elements' crystals and molecules, whose runs had their own cutoff and k-meshes, with no correction. The electrons' responses are plain r²SCAN's. The spectrum is of independent electrons on a finer mesh, with the empty bands raised by HSE06's shift. Tauc's line is fitted where α is 100,000 to 400,000 per cm. The index is at 1550 nm, from that spectrum alone. The index leaves out the defects' absorption, below the Tauc gap or under 0.25 eV in r²SCAN. A nearly gapless cell's index can be a fifth from the others'.", "check_against_measurements": {"summary": "Against measurements on chalcogenide films and glasses, this method's mean error, and its root-mean-square error in a change, were: density 3% low and 4% (32 cases, and 1 with no value); Young's modulus 14% low and 20% (32 cases); index 7% high and 11% (18 cases); dielectric constant κ 4% high and 24% (8 cases, and 2 with no value); Tauc gap 22% low and 29% (27 cases). Over amorphous materials of all sorts, they were 1% high and 2% for 50 bond lengths, and 1% high and 13% for 53 coordination numbers. Between like materials the Tauc gap did no better than predicting no change. There were too few cases to judge dielectric constant κ. No formation energy or thermal conductivity was compared.", "properties": {"density": {"bar": "met", "least_change_taken_as_resolved": "10%"}, "Young's modulus": {"bar": "missed, with an error in a change of 20%, against a bar of 13% and 44% for predicting no change", "least_change_taken_as_resolved": "22%"}, "refractive index": {"bar": "missed, with an error in a change of 11%, against a bar of 3.5% and 22% for predicting no change", "least_change_taken_as_resolved": "13%"}, "mean bond length": {"bar": "missed, with an error in a change of 2.7% among films, against a bar of 2% and 22% for predicting no change", "least_change_taken_as_resolved": "4%"}, "mean coordination number": {"bar": "missed, with an error in a change of 13% (15% among films), against a bar of 10% and 69% for predicting no change", "least_change_taken_as_resolved": "17%"}}, "failed": {"Tauc gap, between like materials": "an error in a change of 29%, against a bar of 9% and 24% for predicting no change"}}, "atoms_in_the_cell": {"Ge": 16, "Se": 26, "Si": 44, "Te": 14}, "density_g_per_cm3": 3.85, "youngs_modulus_gpa": 41.245, "mean_coordination": 3.22, "mean_bond_length_angstrom": 2.412, "formation_energy_ev_per_atom": -0.026, "static_dielectric_constant": 13.274, "refractive_index": 3.397, "tauc_gap_ev": 0.818, "bulk_modulus_gpa": 28.472, "shear_modulus_gpa": 16.386, "electronic_dielectric_constant": 10.473, "hse06_gap_between_levels_at_gamma_ev": 0.588, "failures": [], "structure_from_the_learned_potential": {"cubic_cell_side_angstrom": 13.891, "positions_angstrom": {"Ge": [[7.85, 1.192, 8.704], [1.04, 1.322, 12.175], [2.589, 7.11, 6.81], [0.96, 9.302, 7.439], [11.358, 6.439, 3.644], [3.339, 2.32, 2.869], [11.861, 1.567, 9.518], [4.834, 3.611, 1.301], [2.621, 5.616, 10.356], [6.268, 5.66, 5.99], [0.404, 3.442, 7.162], [1.988, 3.609, 8.992], [12.669, 11.068, 3.515], [1.389, 3.311, 13.667], [7.732, 13.725, 4.999], [13.504, 3.336, 3.456]], "Se": [[13.412, 11.158, 6.653], [13.209, 7.662, 8.425], [3.361, 0.018, 9.161], [11.382, 0.634, 13.239], [7.916, 2.455, 12.237], [11.775, 2.099, 4.519], [13.777, 6.285, 1.251], [10.464, 13.007, 6.965], [3.599, 7.06, 1.963], [9.682, 5.838, 5.287], [11.8, 9.547, 11.334], [2.853, 10.236, 13.243], [0.341, 12.905, 12.16], [4.198, 3.328, 7.911], [10.223, 9.109, 6.268], [0.568, 12.85, 3.778], [3.602, 7.283, 9.047], [10.653, 12.595, 3.324], [1.209, 10.519, 9.821], [2.972, 10.548, 3.043], [2.855, 4.319, 4.518], [0.578, 1.118, 6.598], [7.905, 10.593, 8.386], [7.971, 7.125, 8.953], [5.609, 12.746, 4.031], [10.0, 12.574, 10.749]], "Si": [[0.611, 4.685, 5.129], [3.776, 3.215, 13.131], [10.093, 10.844, 7.765], [10.231, 1.784, 1.006], [6.471, 1.867, 10.501], [6.114, 12.185, 11.254], [8.065, 1.176, 0.308], [5.872, 12.14, 13.597], [1.103, 2.208, 1.952], [9.978, 0.143, 8.98], [5.718, 3.975, 9.678], [11.668, 4.267, 12.529], [8.15, 8.675, 7.198], [0.332, 12.431, 0.522], [1.686, 1.38, 9.897], [7.203, 5.109, 8.15], [5.97, 6.373, 12.676], [10.608, 4.119, 0.745], [9.189, 6.071, 0.924], [13.722, 0.215, 2.027], [13.819, 0.434, 8.704], [7.316, 6.276, 2.352], [5.935, 8.724, 12.222], [6.402, 8.036, 5.733], [4.01, 5.16, 6.362], [4.548, 4.823, 11.558], [13.645, 8.731, 10.301], [2.507, 11.726, 1.056], [11.424, 11.129, 9.685], [11.502, 0.702, 2.72], [4.811, 0.202, 10.944], [4.112, 13.427, 0.672], [5.025, 9.99, 0.035], [5.389, 5.923, 1.089], [4.969, 0.483, 2.643], [12.359, 2.094, 11.813], [13.465, 11.939, 8.778], [13.763, 5.157, 13.167], [6.522, 2.018, 1.831], [7.773, 5.034, 4.284], [3.515, 0.935, 12.761], [12.269, 4.819, 2.191], [8.42, 6.557, 12.651], [4.552, 9.135, 2.149]], "Te": [[8.845, 3.306, 7.544], [12.219, 3.981, 8.564], [6.244, 13.886, 7.126], [6.985, 8.734, 3.255], [12.842, 10.436, 0.844], [13.571, 7.054, 4.993], [10.173, 5.65, 10.995], [8.419, 9.089, 12.507], [4.998, 10.101, 10.304], [1.137, 7.126, 11.982], [10.464, 8.091, 1.839], [8.087, 2.557, 3.771], [8.192, 12.58, 0.615], [4.23, 9.146, 6.135]]}}, "structure_relaxed_by_dft": {"cubic_cell_side_angstrom": 13.908, "positions_angstrom": {"Ge": [[7.793, 1.029, 8.777], [0.955, 1.422, 12.164], [2.601, 7.061, 6.793], [1.086, 9.274, 7.54], [11.344, 6.493, 3.674], [3.309, 2.351, 2.838], [11.823, 1.561, 9.539], [4.84, 3.631, 1.291], [2.621, 5.661, 10.369], [6.295, 5.664, 6.01], [0.39, 3.453, 7.149], [1.946, 3.644, 9.012], [12.725, 11.164, 3.528], [1.409, 3.4, 13.604], [7.579, 13.673, 4.961], [13.511, 3.355, 3.414]], "Se": [[13.638, 11.173, 6.667], [13.287, 7.658, 8.502], [3.35, 0.029, 9.25], [11.436, 0.653, 13.302], [7.952, 2.463, 12.211], [11.787, 2.113, 4.51], [13.759, 6.368, 1.31], [10.498, 12.962, 6.968], [3.575, 7.076, 1.87], [9.741, 5.74, 5.315], [11.869, 9.58, 11.386], [2.883, 10.383, 13.182], [0.339, 12.949, 12.127], [4.187, 3.248, 7.88], [10.225, 9.123, 6.245], [0.577, 12.959, 3.743], [3.644, 7.263, 9.006], [10.656, 12.647, 3.342], [1.29, 10.525, 9.885], [2.89, 10.518, 2.994], [2.895, 4.404, 4.455], [0.519, 1.122, 6.611], [8.024, 10.501, 8.558], [8.09, 7.046, 8.921], [5.468, 12.733, 4.014], [10.139, 12.559, 10.776]], "Si": [[0.61, 4.69, 5.102], [3.808, 3.194, 13.128], [10.161, 10.809, 7.806], [10.241, 1.815, 1.0], [6.428, 1.818, 10.563], [6.319, 12.229, 11.206], [8.071, 1.215, 0.307], [5.908, 12.182, 13.563], [1.086, 2.264, 1.869], [9.995, 0.083, 8.986], [5.702, 3.915, 9.661], [11.704, 4.291, 12.569], [8.176, 8.654, 7.226], [0.324, 12.499, 0.458], [1.667, 1.406, 9.93], [7.196, 5.062, 8.159], [5.973, 6.384, 12.657], [10.62, 4.142, 0.752], [9.173, 6.05, 0.932], [13.722, 0.264, 1.963], [13.827, 0.445, 8.742], [7.318, 6.309, 2.361], [5.917, 8.739, 12.224], [6.387, 8.046, 5.768], [4.042, 5.106, 6.361], [4.553, 4.81, 11.539], [13.712, 8.751, 10.372], [2.491, 11.794, 1.043], [11.541, 11.111, 9.688], [11.504, 0.723, 2.707], [4.788, 0.135, 11.07], [4.137, 13.435, 0.653], [5.033, 10.043, 13.906], [5.4, 5.948, 1.066], [4.946, 0.496, 2.613], [12.388, 2.115, 11.819], [13.567, 11.943, 8.797], [13.781, 5.264, 13.225], [6.529, 2.028, 1.841], [7.79, 5.055, 4.277], [3.427, 0.919, 12.825], [12.252, 4.887, 2.214], [8.405, 6.541, 12.684], [4.511, 9.156, 2.094]], "Te": [[8.768, 3.18, 7.55], [12.206, 3.979, 8.585], [6.206, 13.684, 7.166], [6.928, 8.758, 3.278], [12.805, 10.531, 0.845], [13.573, 7.057, 5.022], [10.21, 5.678, 11.071], [8.408, 9.07, 12.59], [5.048, 10.104, 10.298], [1.184, 7.205, 12.066], [10.421, 8.105, 1.81], [7.966, 2.544, 3.893], [8.193, 12.635, 0.65], [4.189, 9.14, 6.098]]}}, "run_times": ["melt and quench on a learned NEP in LAMMPS, and an anneal on PET-MAD-S 1.6, 6 runs (100 atoms): 1,273 to 1,711 s each on 4 vCPUs (AMD EPYC).", "r²SCAN+rVV10 relaxation in VASP, 6 runs (100 atoms): 334 to 1,014 s each on 16 vCPUs (AMD EPYC, Intel Xeon).", "r²SCAN response to a field in VASP, 4 runs (100 atoms): 1,322 to 2,443 s each on 16 vCPUs (AMD EPYC, Intel Xeon).", "r²SCAN+rVV10 force constants in VASP, 4 runs (100 atoms): 430 to 487 s each on 16 vCPUs (AMD EPYC, Intel Xeon).", "r²SCAN+rVV10 elastic constants in VASP, 6 runs (100 atoms): 536 to 1,418 s each on 16 vCPUs (AMD EPYC, Intel Xeon).", "HSE06 levels in VASP, 4 runs (100 atoms): 95 to 155 s each on 16 vCPUs (AMD EPYC).", "r²SCAN optical spectrum in VASP, 4 runs (100 atoms): 508 to 577 s each on 16 vCPUs (AMD EPYC)."]}